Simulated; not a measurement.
{"formula": "Cs3B6H12S4Br", "space_group": "P6_3mc", "property": "band gap under pressure", "method": {"name": "r²SCAN, from cells of slightly less and more volume with the shape and atoms relaxed, at 0 K", "program": "dft", "known_error": "In our tests of r²SCAN on nine mostly stiff crystals without moments, the gap's dE/d ln V was on average 1.0 eV from the measured one and its dE/dP 7 meV per GPa, though a soft crystal's error per GPa can be many times that."}, "notes": ["The remaining notes are on the crystal's structure and ground state.", "The gap in r²SCAN is typically 20 to 30% too narrow, by our tests."], "caution": "Some of these results are doubtful; see the notes after them.", "structure": {"cell": {"a": 10.479, "c": 8.735}, "sites": [["Cs", "6c", 0.159, 0.841, 0], ["B", "6c", 0.2349, 0.7651, 0.3727], ["B", "6c", 0.432, 0.568, 0.662], ["H", "6c", 0.4297, 0.5703, 0.8003], ["H", "6c", 0.4939, 0.5061, 0.6113], ["H", "12d", 0.1089, 0.4107, 0.329], ["S", "2b", "1/3", "2/3", 0.2904], ["S", "6c", 0.2311, 0.7689, 0.5925], ["Br", "2a", 0, 0, 0.2528]], "relaxed_in": "r²SCAN", "starting_structure": "a calculated one from the Materials Project"}, "values": {"gap_slope_with_pressure_meV_per_GPa": null, "gap_slope_with_log_volume_eV": null, "least_direct_gap_slope_with_log_volume_eV": null, "hydrostatic_bulk_modulus_GPa": 13.1}, "ground_state": {"method": "r²SCAN", "program": "dft", "energy_above_hull_meV_per_atom": 0, "band_gap_eV": 5.44, "magnetic_order": "none"}, "notes_on_the_results": {"notes": ["With 2% less and more volume (steps of 0.02 in ln V), and the shape and atoms relaxed, the pressure changes by +0.28 and −0.25 GPa, which is a bulk modulus of 13.1 GPa. Each 1% of volume changes a by 0.37% and c by 0.26%.", "The r²SCAN gap changes by −1 meV when squeezed and by −32 meV when stretched. Those make no single slope. The squeezed side alone gives a dE/d ln V of 0.07 eV and the stretched side −1.58, and neither counts as a result.", "The least direct gap changes by +14 meV when squeezed and by −36 meV when stretched. Those make no single slope. The squeezed side alone gives a dE/d ln V of −0.69 eV and the stretched side −1.79, and neither counts as a result."]}, "run_times": {"this_property": ["r²SCAN relaxation in a fixed cell, 5 runs (52 atoms, 80 k-points): from 23 s (1 step) to 75 s (5 steps) on 16 vCPUs (AMD EPYC), summing to 3.9 min.", "r²SCAN single point with band energies, 3 runs (52 atoms, 3×3×3 k-mesh): from 23 s to 31 s (both of those: bands at 20 k-points) on 16 vCPUs (AMD EPYC), summing to 80 s.", "Together these used 84 vCPU-minutes."]}}